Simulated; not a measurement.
{"formula": "Na2Pb2InBr7", "space_group": "Imm2", "property": "refractive index and optical absorption", "method": {"name": "r²SCAN+rVV10 by independent particles, moved to HSE06's gap, without excitons, local fields, phonons or spin–orbit coupling", "program": "dft", "known_error": "In our tests on 54 crystals with direct gaps over 1.2 eV, it missed the refractive index measured below the gap by 3% on average, while Abbe numbers were about a quarter too high, and absorption near the edge was often only half the measured."}, "notes": ["If p, d or f levels of Pb form a band edge, spin–orbit coupling mixes them, which can shrink the spread between polarisations.", "The onsets share the error of HSE06's gap. In our tests on ten halides of Tl or Pb, HSE06 without spin–orbit coupling missed the measured gap by 0.3 eV on average, either way.", "In our tests on five halides of Tl or Pb, HSE06's gap with the coupling was 0.4 to 1.0 eV narrower than the measured one.", "Coordinates of k are in the reciprocal axes of the conventional cell.", "The remaining notes are on the crystal's structure and ground state.", "Without spin–orbit coupling, the gap in r²SCAN+rVV10 of a halide of Tl or Pb is typically about 10% too narrow.", "With spin–orbit coupling a gap in r²SCAN+rVV10 is usually too narrow, so it needn't be nearer the real one than the gap without."], "caution": "Some of these results are doubtful; see the notes after them.", "values": {"refractive_index_at_long_wavelengths": 2.1, "electronic_permittivity": 4.42, "refractive_index_at_589_nm": 2.26, "refractive_index_at_589_nm_by_polarisation": {"along a": 2.3, "along b": 2.16, "along c": 2.32}, "birefringence_at_long_wavelengths": 0.082, "birefringence_at_589_nm": 0.158, "abbe_number": null, "onset_of_direct_absorption_at_1_per_μm_eV": 2.68, "onset_above_band_gap_eV": 0.0, "onset_of_direct_absorption_at_10_per_μm_eV": 3.24, "direct_absorption_at_589_nm_per_μm": 0, "efficiency_of_an_ideal_solar_cell_0.5_μm_thick_by_direct_absorption_percent": 8.8}, "structure": {"cell": {"a": 5.961, "b": 23.471, "c": 5.935}, "sites": [["Na", "4d", 0, 0.2479, 0], ["Pb", "4d", 0, 0.3751, 0.4898], ["In", "2a", 0, 0, 0.312], ["Br", "2b", 0, 0.5, 0.5661], ["Br", "4d", 0, 0.1167, 0.0061], ["Br", "4d", 0, 0.2475, 0.4999], ["Br", "4d", 0, 0.3732, 0.9922]], "relaxed_in": "r²SCAN+rVV10", "starting_structure": "a calculated one from the Alexandria database"}, "ground_state": {"method": "r²SCAN+rVV10", "program": "dft", "energy_above_hull_meV_per_atom": 73, "magnetic_order": "none"}, "notes_on_the_results": {"notes": ["Every transition is moved up by 0.30 eV, which makes the least direct gap 2.68 eV, as in HSE06. That is also its band gap, to within 0.02 eV.", "The transition across r²SCAN+rVV10's least direct gap, at the zone-boundary point k = (0.5, 0.5, 0.5), is allowed: its Kane energy 2|p|²/m is 2.88 eV, as a mean over polarisations (8.6 along a, 0.06 along b and 0.00 along c).", "Some polarisation reaches 1 per μm at 2.68 eV, and at 3.34 eV all of them do, a spread of 0.66 eV. By axis, it is first reached at 2.68 eV along a, 3.34 eV along b and 2.84 eV along c.", "Up to 10 eV, the mean ε₂, smoothed by 0.1 eV, has peaks of 7.5 at 5.4 eV and 3.9 at 9.5 eV.", "The mean index rises by 0.1732 from 656 to 486 nm, for an Abbe number of 7.3, which doesn't count, since the crystal absorbs at or near those wavelengths.", "Sunlight (AM1.5G) offers 4.3 mA/cm² above the band gap of 2.67 eV, of which a film 500 nm thick on a mirror, with no reflection at its front, absorbs 4.0. With only the radiative loss of a perfect absorber with that gap, a film's efficiency would be 8.8%.", "Spin–orbit coupling, which is left out, narrows the least direct gap by 0.97 eV, and may move the onsets by as much. The absorption at 589 nm could then be much stronger. A solar cell's efficiency could be far from this one."]}, "run_times": {"this_property": ["HSE06 single point with band energies (12 atoms, 25 k-points, bands at 2 k-points): 36 s on 16 vCPUs (Intel Xeon).", "r²SCAN+rVV10 single point with independent-particle optics (12 atoms, 48 k-points, 24-point k-mesh for the optics, 125 bands, k·p interpolation between the k-points): 2.6 min on 4 vCPUs (Intel Xeon).", "r²SCAN+rVV10 single point with independent-particle optics (12 atoms, 48 k-points, 1 k-point for the optics, 25 empty bands): 1.7 min on 4 vCPUs (Intel Xeon).", "Together these used 27 vCPU-minutes."]}}